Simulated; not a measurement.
{"material": "amorphous Ti₀.₉Nb₀.₁O₁.₂₅N₀.₅₃ on GaN", "family": "amorphous insulators on GaN and silicon carbide", "design": {"channel": "GaN", "host": "Ti", "guest": "Nb", "share": 0.1, "nitrogen": 0.3}, "what": "one cell of amorphous Ti₀.₉Nb₀.₁O₁.₂₅N₀.₅₃", "formula": "Nb4Ti34N20O48", "method": "Quenched from the melt with the learned potential PET-MAD, which also gave the vibrations, and relaxed with its cell in r²SCAN (our DFT code). The gap with vibrations is from one snapshot, so its difference from the gap at rest is noisy. A gap is at Γ. It passes over one filled level for every 20 anions, and up to as many empty ones that are spread over fewer than ten atoms. The optical permittivity is from r²SCAN in VASP.", "check_against_measurements": {"summary": "Barriers for holes were compared with 18 photoemission values from three groups, mostly of simple oxides on GaN. A change of insulator within one group's values was 0.63 eV off, against 1.03 eV for predicting no change, but among the metal oxides alone it was hardly better than predicting no change. Barriers for electrons failed the same check (1.6 eV off, no better than no change), and oxynitrides, the interface's own dipole and the other properties are unchecked.", "properties": {"barrier for holes": {"bar": "missed, with an error in a change of 0.63 eV, where 0.5 was allowed and predicting no change gives 1.03", "least_change_taken_as_resolved": "0.65 eV"}}, "failed": {"barrier for electrons": "an error in a change of 1.63 eV, against a bar of 0.50 and 1.60 for predicting no change"}}, "known_limit": "Against 12 measured cases on GaN and SiC, ten of this method's conduction edges were within about 0.8 eV, as often high as low. MgO's was about 3 eV too low, and that of an oxide of Al and Ti 1.5 eV too high. So a change in the barrier for electrons between insulators was no better than predicting none.", "caveats": ["By our own rule, a cell is partly crystallised if its cations' strongest Bragg peak is over half a perfect crystal's. Glassy ones have 0.15 to 0.4 of it, and some lie between.", "The hybrid's gaps of these glasses can miss those of real films by about 2 eV either way. Silica's is 9.9 eV against a measured 8.9 (Afanas'ev and Stesmans, 2000), and MgO's barriers on GaN are 2.3 eV for holes and 0.1 for electrons, against a measured 1.2 and 2.8 (Supardan and colleagues, 2019)."], "quench_ps": 14.1, "partly_crystallised": false, "gap_ev": {"r2scan": 2.513, "hse06": 3.432, "dielectric_dependent_pbe0": 3.501, "dielectric_dependent_pbe0_with_vibrations": 3.187}, "cations": {"Nb": {"anions_around": 5.75, "median_bond_angstrom": 2.021}, "Ti": {"anions_around": 5.353, "median_bond_angstrom": 1.955}}, "largest_force_left_ev_angstrom": 0.042, "structure_from_learned_potential": {"lattice_angstrom": [[10.928, 0.0, 0.0], [0.0, 10.928, 0.0], [0.0, 0.0, 10.928]], "sites_fractional": [["O", 0.4085, 0.1253, 0.0143], ["O", 0.7216, 0.6321, 0.5489], ["O", 0.3008, 0.7573, 0.668], ["O", 0.6828, 0.7849, 0.8784], ["N", 0.9267, 0.9359, 0.9716], ["N", 0.3973, 0.4743, 0.7056], ["Ti", 0.3917, 0.4126, 0.0217], ["Ti", 0.2257, 0.1915, 0.0997], ["Ti", 0.324, 0.148, 0.6178], ["O", 0.1155, 0.4687, 0.7952], ["Ti", 0.5626, 0.2058, 0.9674], ["O", 0.2242, 0.2804, 0.935], ["N", 0.6294, 0.0279, 0.9775], ["Ti", 0.7843, 0.4311, 0.5897], ["Ti", 0.1658, 0.1367, 0.8338], ["O", 0.1535, 0.0649, 0.0042], ["Ti", 0.352, 0.6798, 0.0479], ["O", 0.8624, 0.4809, 0.4436], ["N", 0.4919, 0.5438, 0.0629], ["O", 0.4931, 0.1406, 0.6363], ["Ti", 0.5986, 0.1257, 0.5022], ["Ti", 0.447, 0.961, 0.0155], ["Ti", 0.1067, 0.6541, 0.2201], ["O", 0.2676, 0.5222, 0.9905], ["N", 0.6107, 0.394, 0.5893], ["N", 0.775, 0.0235, 0.7638], ["Ti", 0.459, 0.4635, 0.5156], ["O", 0.8505, 0.1305, 0.186], ["O", 0.0705, 0.3923, 0.557], ["N", 0.9998, 0.1293, 0.7802], ["Nb", 0.3507, 0.299, 0.3444], ["O", 0.948, 0.4063, 0.9642], ["O", 0.842, 0.5329, 0.7217], ["O", 0.255, 0.0582, 0.492], ["Ti", 0.7797, 0.6262, 0.3907], ["N", 0.1944, 0.2457, 0.6974], ["Ti", 0.5575, 0.402, 0.7572], ["N", 0.0304, 0.9327, 0.6134], ["O", 0.6603, 0.2659, 0.8285], ["Nb", 0.0946, 0.9704, 0.4699], ["N", 0.3399, 0.3171, 0.5294], ["O", 0.262, 0.5465, 0.5267], ["O", 0.185, 0.3591, 0.3398], ["Ti", 0.6508, 0.4722, 0.1419], ["Ti", 0.5951, 0.6505, 0.9513], ["Ti", 0.9065, 0.8349, 0.2519], ["Nb", 0.7984, 0.0209, 0.0457], ["N", 0.7634, 0.8965, 0.1793], ["O", 0.2683, 0.1063, 0.2482], ["N", 0.2907, 0.8499, 0.0067], ["Ti", 0.602, 0.8408, 0.2063], ["O", 0.0742, 0.526, 0.12], ["Ti", 0.0182, 0.236, 0.631], ["Ti", 0.9138, 0.2819, 0.1105], ["O", 0.4067, 0.873, 0.4363], ["O", 0.597, 0.8031, 0.6684], ["O", 0.9707, 0.6444, 0.9281], ["O", 0.6191, 0.9697, 0.4952], ["N", 0.0836, 0.2816, 0.1106], ["O", 0.0118, 0.1501, 0.4874], ["O", 0.8386, 0.1893, 0.9751], ["O", 0.6732, 0.5485, 0.2847], ["Ti", 0.1071, 0.9014, 0.0066], ["Ti", 0.8957, 0.5597, 0.0577], ["O", 0.0662, 0.8183, 0.1658], ["O", 0.1619, 0.8147, 0.4242], ["O", 0.4571, 0.3279, 0.8894], ["O", 0.0658, 0.6613, 0.6413], ["Ti", 0.1157, 0.4125, 0.984], ["O", 0.3987, 0.6947, 0.8691], ["Ti", 0.441, 0.6398, 0.7111], ["Ti", 0.8194, 0.1838, 0.7981], ["N", 0.8552, 0.2885, 0.6559], ["Ti", 0.0433, 0.4214, 0.3926], ["O", 0.869, 0.776, 0.7343], ["O", 0.7479, 0.1772, 0.4342], ["O", 0.079, 0.5864, 0.3695], ["O", 0.8197, 0.4159, 0.1509], ["Ti", 0.8894, 0.1503, 0.3566], ["O", 0.5932, 0.3074, 0.0912], ["N", 0.6003, 0.5713, 0.7873], ["Ti", 0.5422, 0.8059, 0.4947], ["N", 0.4572, 0.4257, 0.3482], ["Ti", 0.1918, 0.6946, 0.5456], ["O", 0.2718, 0.6693, 0.1922], ["O", 0.275, 0.0359, 0.7496], ["O", 0.9474, 0.2989, 0.3076], ["O", 0.8678, 0.7689, 0.3977], ["O", 0.6216, 0.76, 0.3544], ["Ti", 0.2993, 0.8551, 0.8222], ["Ti", 0.9962, 0.5858, 0.7745], ["Ti", 0.2351, 0.4104, 0.6446], ["Ti", 0.7269, 0.6877, 0.7117], ["O", 0.5195, 0.7756, 0.0672], ["Nb", 0.9469, 0.9306, 0.776], ["N", 0.4877, 0.963, 0.2082], ["O", 0.3388, 0.3197, 0.1522], ["O", 0.4724, 0.1521, 0.3833], ["N", 0.1163, 0.8758, 0.8388], ["O", 0.9663, 0.9834, 0.3378], ["O", 0.9029, 0.6603, 0.2006], ["Ti", 0.6253, 0.9291, 0.8137], ["O", 0.4823, 0.641, 0.5384], ["Ti", 0.3856, 0.0104, 0.3307], ["N", 0.457, 0.9328, 0.8434], ["N", 0.7262, 0.5821, 0.0264]]}, "structure_after_r2scan": {"lattice_angstrom": [[10.862, -0.128, -0.156], [-0.128, 10.746, 0.088], [-0.156, 0.088, 11.316]], "sites_fractional": [["O", 0.4127, 0.1271, 0.021], ["O", 0.7061, 0.6743, 0.5449], ["O", 0.2949, 0.7596, 0.6818], ["O", 0.6828, 0.7959, 0.8749], ["N", 0.9297, 0.933, 0.9769], ["N", 0.3976, 0.4715, 0.7068], ["Ti", 0.4041, 0.4022, 0.03], ["Ti", 0.2272, 0.192, 0.1082], ["Ti", 0.3249, 0.1415, 0.6192], ["O", 0.1434, 0.4682, 0.7895], ["Ti", 0.5682, 0.2069, 0.9692], ["O", 0.2295, 0.2724, 0.9394], ["N", 0.6268, 0.0312, 0.9819], ["Ti", 0.7835, 0.4166, 0.5986], ["Ti", 0.1736, 0.128, 0.8406], ["O", 0.1596, 0.0613, 0.0139], ["Ti", 0.3569, 0.6735, 0.0462], ["O", 0.8418, 0.4828, 0.4593], ["N", 0.502, 0.5428, 0.0612], ["O", 0.4989, 0.1207, 0.6321], ["Ti", 0.5997, 0.1139, 0.5032], ["Ti", 0.4518, 0.9609, 0.0219], ["Ti", 0.1045, 0.6445, 0.2024], ["O", 0.2789, 0.5112, 0.9911], ["N", 0.6089, 0.3942, 0.6025], ["N", 0.7722, 0.0366, 0.786], ["Ti", 0.4585, 0.4588, 0.528], ["O", 0.8474, 0.1219, 0.1905], ["O", 0.0658, 0.3789, 0.5607], ["N", 0.0014, 0.1352, 0.8041], ["Nb", 0.3545, 0.2961, 0.3574], ["O", 0.9612, 0.4307, 0.9125], ["O", 0.8284, 0.5409, 0.7115], ["O", 0.252, 0.0574, 0.4947], ["Ti", 0.7599, 0.6236, 0.397], ["N", 0.1912, 0.2343, 0.6979], ["Ti", 0.5565, 0.4087, 0.7658], ["N", 0.0142, 0.9954, 0.6221], ["O", 0.6665, 0.2772, 0.8391], ["Nb", 0.083, 0.9837, 0.4784], ["N", 0.3418, 0.3103, 0.5345], ["O", 0.2383, 0.5475, 0.5373], ["O", 0.1828, 0.343, 0.3435], ["Ti", 0.6652, 0.4766, 0.1258], ["Ti", 0.5953, 0.6597, 0.9452], ["Ti", 0.9153, 0.8314, 0.2389], ["Nb", 0.7979, 0.018, 0.0436], ["N", 0.7654, 0.8897, 0.1733], ["O", 0.2648, 0.0948, 0.2487], ["N", 0.2918, 0.845, 0.0058], ["Ti", 0.6031, 0.8327, 0.2086], ["O", 0.0782, 0.531, 0.0862], ["Ti", 0.0189, 0.2055, 0.6332], ["Ti", 0.9173, 0.2754, 0.1255], ["O", 0.4053, 0.8659, 0.4324], ["O", 0.5772, 0.8099, 0.6742], ["O", 0.971, 0.6643, 0.8979], ["O", 0.6294, 0.9575, 0.4922], ["N", 0.0834, 0.2854, 0.1014], ["O", 0.0164, 0.1692, 0.4635], ["O", 0.8429, 0.1919, 0.9879], ["O", 0.6904, 0.544, 0.2668], ["Ti", 0.1103, 0.9, 0.0112], ["Ti", 0.9047, 0.5694, 0.0257], ["O", 0.0846, 0.8293, 0.1751], ["O", 0.1337, 0.8183, 0.4599], ["O", 0.4594, 0.3284, 0.8928], ["O", 0.0509, 0.658, 0.6567], ["Ti", 0.1255, 0.4106, 0.967], ["O", 0.3993, 0.6918, 0.8722], ["Ti", 0.4376, 0.6431, 0.7155], ["Ti", 0.8254, 0.197, 0.8132], ["N", 0.863, 0.2784, 0.6628], ["Ti", 0.0452, 0.4033, 0.396], ["O", 0.8539, 0.8077, 0.7168], ["O", 0.7478, 0.177, 0.4394], ["O", 0.0673, 0.5625, 0.338], ["O", 0.8353, 0.4201, 0.1118], ["Ti", 0.8816, 0.1464, 0.3566], ["O", 0.5945, 0.3109, 0.0903], ["N", 0.5969, 0.5806, 0.7884], ["Ti", 0.5423, 0.7961, 0.4958], ["N", 0.4568, 0.4297, 0.3651], ["Ti", 0.1799, 0.6971, 0.5711], ["O", 0.273, 0.6609, 0.1812], ["O", 0.2854, 0.0356, 0.7547], ["O", 0.9313, 0.3058, 0.2994], ["O", 0.8761, 0.7381, 0.3672], ["O", 0.61, 0.746, 0.3509], ["Ti", 0.3014, 0.8561, 0.8304], ["Ti", 0.9905, 0.5594, 0.7791], ["Ti", 0.225, 0.4079, 0.6508], ["Ti", 0.7246, 0.7014, 0.7049], ["O", 0.5222, 0.7771, 0.0671], ["Nb", 0.9492, 0.9441, 0.79], ["N", 0.4922, 0.9597, 0.2097], ["O", 0.3444, 0.3167, 0.1629], ["O", 0.474, 0.1446, 0.3855], ["N", 0.1181, 0.8962, 0.8407], ["O", 0.9544, 0.978, 0.3474], ["O", 0.9235, 0.6753, 0.154], ["Ti", 0.6187, 0.936, 0.808], ["O", 0.4675, 0.6408, 0.5465], ["Ti", 0.3881, 0.001, 0.325], ["N", 0.4561, 0.9355, 0.8547], ["N", 0.7316, 0.5929, 0.0126]]}, "run_times": ["r²SCAN and HSE06 on the channel's crystal in our DFT code (4 atoms): 11 s on 16 vCPUs (Intel Xeon).", "melt, quench and vibrations of the glass with PET-MAD, 6 runs (106 atoms): 1,038 to 2,767 s each on 4 vCPUs (AMD EPYC, Intel Xeon).", "r²SCAN relaxation of the glass in our DFT code, 6 runs (106 atoms): 136 to 566 s each on 16 vCPUs (AMD EPYC, Intel Xeon).", "levels of the glass in our DFT code, once with HSE06 and twice with dielectric-dependent PBE0, 6 runs (106 atoms): 276 to 607 s each on 16 vCPUs (AMD EPYC, Intel Xeon).", "melt and quench of the insulator on the channel with PET-MAD, 10 runs (287 atoms): 681 to 1,826 s each on 16 vCPUs (AMD EPYC, Intel Xeon).", "r²SCAN relaxation of the stack in our DFT code, 10 runs (377 atoms): 422 to 1,109 s each on 16 vCPUs (AMD EPYC, Intel Xeon)."]}